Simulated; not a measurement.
{"formula": "LaBiCu2O2Se2", "space_group": "P4mm", "property": "point defect", "of": {"defect": "Se vacancy", "site": ["Se", "1a", 0, 0, 0.4843]}, "method": {"name": "HSE06 supercell at one k-point, with the atoms held where r²SCAN left them after a search in PBEsol, and corrected for its size", "program": "VASP 6.6.1, with our DFT code for the band gap and the permittivities, and pydefect 0.10.1 for the correction", "known_error": "Seven anion vacancies' levels were 0.5 eV from measured ones on average."}, "notes": ["The remaining notes are on the crystal's structure and ground state.", "r²SCAN binds monovalent Cu in oxides too weakly against divalent Cu and the metal, by about 0.1 eV for each Cu atom in our test against measurement. So it makes Cu₂O unstable against CuO and Cu, though the real one is stable.", "The ground state's two gaps alone don't show whether spin–orbit coupling has inverted the bands.", "r²SCAN puts Cu's and Ag's filled d levels too high, so such a compound's gap is typically 0.6 to 1.1 eV too narrow, and can close.", "With spin–orbit coupling a gap in r²SCAN is usually too narrow, unless the bands are inverted, so it needn't be nearer the real one than the gap without."], "caution": "Some of these results are doubtful; see the notes after them.", "values": {"host_band_gap_eV": 1.01, "stable_charges": [2, 0], "further_charges_may_be_stable": true, "transition_levels": [{"charges": "+2/0", "above_valence_band_eV": 0.7, "below_conduction_band_eV": 0.31}]}, "structure": {"cell": {"a": 3.994, "c": 8.902}, "sites": [["La", "1a", 0, 0, 0], ["Bi", "1b", 0.5, 0.5, 0.2795], ["Cu", "2c", 0.5, 0, 0.6483], ["O", "2c", 0.5, 0, 0.1498], ["Se", "1a", 0, 0, 0.4843], ["Se", "1b", 0.5, 0.5, 0.8223]], "relaxed_in": "r²SCAN", "starting_structure": "a calculated one from the Open Quantum Materials Database"}, "ground_state": {"method": "r²SCAN", "program": "our DFT code", "energy_above_hull_meV_per_atom": 8, "magnetic_order": "none"}, "notes_on_the_results": {"notes": ["Charges from +2 to 0 were calculated, in a supercell of 64 atoms whose images lie 11.3 Å apart. There, at one mean-value k-point, away from Γ, VASP relaxed seven defect structures with PBEsol, and then, with r²SCAN, the best at each charge that the defect held. A relaxation stops, often at its first step in the second functional, once it is predicted to gain under 4 meV more in the first or 8 meV in the second, and that gain is counted. One that runs out of steps may have up to 50 meV left. The size correction (after Kumagai and Oba) uses a static permittivity of 23 to 63 by axis, from our DFT code's perturbation theory with r²SCAN. That functional gives this crystal a direct gap of only 0.48 eV, so the permittivity is a rough one, from a coarse k-mesh that avoids the points of high symmetry. Of two sites it is on the one that is lowest at a charge of +2, by 0.51 eV in PBEsol. Its other charges were started only there, and on another site its levels may differ.", "VASP then ran HSE06 on two of the defect's structures and on the perfect cell, with the atoms held. Those are the states that were stable in r²SCAN or might become so, and the hybrid hasn't tested any other charge. The valence-band top is the perfect cell's highest level, moved by r²SCAN's step from its k-point to the true top, and the gap of 1.0 eV is HSE06's by our DFT code. These values leave out spin–orbit coupling, which narrows the ground state's gap by 0.22 eV.", "As the Fermi level rises through the gap, the defect's charge goes from +2 to 0. (+2/0) lies 0.70 eV above the valence-band top and 0.31 eV below the conduction-band bottom. It takes more than one electron at once (negative U), and there the charge +1 lies 0.30 eV higher by a hydrogen-like estimate. No negative state was found to be stable in the gap.", "Counting from the valence-band top, the study from r²SCAN's energies, in the same gap, has (+2/0) at 0.67 eV.", "At a charge of +2, its 4 nearest Cu (at first 2.47 Å away) move about 0.55 Å outwards. At a charge of 0, its 4 nearest Cu (at first 2.47 Å away) move about 0.35 Å inwards.", "No run was made at a negative charge, since the search stops where PBEsol shows no level of the defect's own for more electrons, so such a state isn't ruled out."]}, "run_times": {"this_property": ["Our DFT code, r²SCAN single point, 2 runs (8 atoms): 7 s (64 k-points) and 7 s (294 k-points) on 4 vCPUs (AMD EPYC).", "Our DFT code, HSE06 single point with band energies (8 atoms, 147 k-points, bands at 1 k-point): 56 s on 16 vCPUs (AMD EPYC).", "Our DFT code, r²SCAN single point with band energies (8 atoms, 128 k-points, bands at 4 k-points): 9 s on 4 vCPUs (AMD EPYC).", "Our DFT code, r²SCAN DFPT permittivity and Born charges with their ground state (8 atoms, 64 k-points): 4.7 min on 4 vCPUs (AMD EPYC).", "Our DFT code, r²SCAN DFPT Γ-point phonons with their ground state (8 atoms, 64 k-points): 21 min on 4 vCPUs (AMD EPYC).", "pydefect, finite-size charge corrections, 7 runs: 2 to 3 s each on 4 vCPUs, summing to 18 s.", "Its runs, timed or not, include those on the perfect crystal, and the semilocal search for the defect's structures."]}}